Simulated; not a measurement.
{"formula": "Fe4NiPt5", "space_group": "P4/mmm", "property": "plasma frequency and Fermi velocity", "method": {"name": "r²SCAN", "program": "The DFT code and BoltzTraP2 26.3.1", "known_error": "In our tests on 28 metals, its plasma frequencies missed the measured ones by 13% in the median and were mostly too high, most of all in the magnets Fe and FeSn, at 1.7 and 2.6 times the measured."}, "notes": ["BoltzTraP2 interpolated the bands from 180 irreducible k-points. The sums over the Fermi surface are at 300 K, without spin–orbit coupling. The plasma frequency is Drude's, unscreened. All electrons are taken to have one mean free path λ, which isn't calculated. Correlations that make electrons heavier are left out.", "These are the figures of the magnetic order that is given, and can change much with that order.", "The remaining notes are on the crystal's structure and ground state.", "r²SCAN puts the magnetic metals Cr, Fe and Co too low in energy beside many of their compounds, so one that has been made can seem unstable, most of all where that element is among its competing phases.", "r²SCAN can give a metal moments that are too large, or that the real one lacks, and can choose the wrong order."], "values": {"plasma_frequency_eV": 6.48, "rms_fermi_velocity_1e5_m_per_s": 5.26, "resistivity_times_mean_free_path_1e-16_ohm_m2": 8.02, "lowest_plasma_frequency_eV": 5.53, "highest_plasma_frequency_eV": 6.91, "resistivity_times_mean_free_path_along_best_axis_1e-16_ohm_m2": 6.38, "resistivity_times_mean_free_path_along_worst_axis_1e-16_ohm_m2": 16.5, "spin_polarisation_of_current_percent": 47}, "structure": {"cell": {"a": 2.723, "c": 18.537}, "sites": [["Fe", "2g", 0, 0, 0.1974], ["Fe", "2g", 0, 0, 0.3992], ["Ni", "1a", 0, 0, 0], ["Pt", "1d", 0.5, 0.5, 0.5], ["Pt", "2h", 0.5, 0.5, 0.0973], ["Pt", "2h", 0.5, 0.5, 0.2983]], "relaxed_in": "r²SCAN", "starting_structure": "a calculated one from the Alexandria database"}, "ground_state": {"method": "r²SCAN", "program": "dft", "energy_above_hull_meV_per_atom": 31, "magnetic_order": "ferromagnetic"}, "notes_on_the_results": {"notes": ["The plasma frequency is 6.91 eV in the ab plane and 5.53 along c, with a root mean square of 6.48.", "The resistivity times λ is 6.38 × 10⁻¹⁶ Ω m² in the ab plane and 16.5 along c, with a harmonic mean of 8.02.", "The mean plasma frequency is 5.56 eV for the majority spin and 3.34 eV for the minority spin, which add in squares. In these sums the two spins have 0.14 and 0.66 states per eV and atom, with root-mean-square velocities of 10.6 and 2.99 × 10⁵ m/s. With one relaxation time, the current's spin polarisation is 47%, in favour of the majority spin."]}, "run_times": {"this_property": ["r²SCAN single point with band energies, 3 runs (10 atoms, 676 k-points, spin-polarised): from 18 s (bands at 77 k-points) to 41 s (bands at 320 k-points) on 16 vCPUs (AMD EPYC), summing to 84 s.", "BoltzTraP2, band interpolation and Boltzmann transport, 2 runs (10 atoms): 57 s (30 bands, 77 irreducible k-points) and 70 s (31 bands, 180 irreducible k-points) on 4 vCPUs (AMD EPYC).", "Together these used 31 vCPU-minutes."]}}